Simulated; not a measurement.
{"formula": "Ta3W3Mo2", "space_group": "Immm", "property": "optical response and colour of a metal", "method": {"name": "r²SCAN", "program": "dft", "known_error": "In our tests on 21 metals, its reflectance near 633 nm missed the measured one by 4 percentage points in the median, but by 19 to 28 in copper, TiN and AuAl₂, and in an earlier test by 38 in VN."}, "notes": ["The spectrum is that of independent particles, without local fields or spin–orbit coupling. The free electrons' damping isn't calculated, but taken as 0.1 eV. The transitions between bands are smeared by 0.1 eV, and their lifetimes, which would smooth peaks and dips, are left out.", "A reflectance is a flat surface's at normal incidence, and the colour is that of its mirror reflection in daylight. They and ε are means over polarisations. The film is free-standing and has that mean ε, and the sunlight is AM1.5G. The sphere is far smaller than the wavelength, and a value for a range is a mean over photon energy.", "The lowest plasmon is taken as the first energy at which ε₁ rises through zero with an ε₂ under 2, or under 5 if that zero is sharp."], "structure": {"cell": {"a": 3.202, "b": 4.552, "c": 18.103}, "sites": [["Ta", "2a", 0, 0, 0], ["Ta", "4j", 0.5, 0, 0.3747], ["W", "2c", 0.5, 0.5, 0], ["W", "4j", 0.5, 0, 0.1284], ["Mo", "4i", 0, 0, 0.2479]], "relaxed_in": "r²SCAN", "starting_structure": "a calculated one from the Alexandria database"}, "values": {"unscreened_plasma_energy_of_free_electrons_eV": 6.69, "least_unscreened_plasma_energy_over_polarisations_eV": 5.53, "polarisation_of_plasmon_and_onset": "along b", "lowest_plasmon_eV": null, "interband_onset_eV": null, "reflectance_percent": {"450 nm": 55, "550 nm": 56, "633 nm": 59, "650 nm": 60}, "permittivity_at_633_nm": {"ε1": -2.6, "ε2": 25}, "interband_ε2": {"0.5 eV": 53, "0.75 eV": 43, "1 eV": 31, "1.25 eV": 30, "1.5 eV": 30, "2 eV": 24, "3 eV": 20, "5 eV": 21}, "plasmonic_quality_−ε1/ε2_at_633_nm": 0.1, "colour_CIELAB": {"L*": 80, "a*": 2, "b*": 1, "C*": 2}, "sunlight_absorbed_by_an_opaque_piece_percent": 35, "daylight_through_a_10_nm_film_percent": 19, "width_of_hyperbolic_range_eV": 0.0, "absorption_of_a_small_sphere_in_water_um2_per_um3": {"400 to 700 nm": 12, "700 to 1350 nm": 4.3}, "mean_interband_ε2_from_800_to_2500_nm": 36}, "ground_state": {"method": "r²SCAN", "program": "dft", "energy_above_hull_meV_per_atom": 37, "magnetic_order": "none"}, "notes_on_the_results": {"notes": ["The free electrons' plasma energy is 6.69 eV (7.2 along a, 7.2 along b and 5.5 along c). The plasmon is given for light polarised along b, where the crystal conducts best. That polarisation's ε₁ first rises through zero at 2.04 eV, but with an ε₂ of 21 that is too damped to count as a plasmon. That polarisation has no plasmon up to 24 eV.", "Up to 8 eV, the mean ε₂ of the transitions between bands has a local peak of 21 at 5.1 eV. For light polarised along b, the ε₂ of the transitions between bands is already over 1 at 0.3 eV, the lowest energy that is looked at, so no onset is given.", "At 633 nm, depending on the polarisation, it reflects 61% along a, 56% along b and 60% along c, a contrast of 4 points by the unrounded values.", "The absorption of a small sphere of it in water has no strong, clear peak between 0.5 and 5 eV, but rises to 24 μm² per μm³ by 5 eV. The sphere's plasmon needs ε₁ near −3.5 and a small ε₂.", "From 2.05 eV to 2.84 eV, ε₁ is negative for one polarisation and positive for another, and that is the widest of several such stretches. But to count as hyperbolic it has to be larger in size than ε₂ in both, and no such range is 0.05 eV wide. Within that stretch it comes nearest at 2.26 eV, where ε is −1.9 + 23i along a, 1.7 + 22i along b and −0.74 + 23i along c."]}, "run_times": {"this_property": ["r²SCAN single point with independent-particle optics (8 atoms, 480 k-points, 240-point k-mesh for the optics, 136 bands, k·p interpolation between the k-points): 2.5 min on 4 vCPUs (AMD EPYC)."]}}